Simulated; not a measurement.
{"formula": "SrCuO2", "space_group": "P4/mmm", "property": "lattice thermal conductivity", "of": {"temperature_K": 600}, "method": {"name": "the phonons' Boltzmann equation with three-phonon, four-phonon and isotope scattering but none by electrons or spins, and wave-like tunnelling between branches, on forces from r²SCAN", "program": "The DFT code, phono3py 4.13 and FourPhonon 1.3, with our own scripts for the force constants", "known_error": "In our test of r²SCAN near 300 K on 7 crystals with such strongly damped phonons, it was typically a factor of 1.4 from the measured value, and mostly too low. None of those was a metal or a magnet, or held hydrogen."}, "notes": ["The crystal is taken as perfectly ordered, and any mixing of its elements on one kind of site, as in a solid solution, would usually lower the conductivity, and greatly if their masses differ widely.", "The conductivity is a mean over directions, for the perfect lattice as it is at 0 K, whether or not that survives to this temperature.", "The force constants were fitted to the forces in 36 randomly displaced supercells, without the long-range forces of Born charges, which need a gap.", "In r²SCAN the crystal has no gap, or one of under 0.1 eV. Heat that electrons carry, which is most of a good metal's, is left out, and so is their scattering of phonons. In our test, InAs, InSb and black phosphorus, whose calculated gaps are under 0.1 eV, came within 13% of their measured conductivities. Cu, TiC and θ-TaN came within 15% of the lattice's part in published calculations that have that scattering, but W was 4 times as high. Al was about 2 to 3.5 times as high as published even without it. TiN, HfN, TaC and NbC, which were checked for their high values, were 4 to 9 times as high as published lattice parts.", "The strongest bonds set the cubic forces' share, which says little of a loosely held atom.", "The carriers' medians are weighted by the heat that each mode carries, and that of the free path needn't be the product of the other two. These medians follow whichever modes still carry the heat, so more scattering can raise them.", "Branches are counted from the lowest at each wavevector.", "The phonons' mesh has 3,825 wavevectors, and a listed mode's share of the heat is that of all its equivalent wavevectors together. The modes nearest Γ also stand for the longer waves that the mesh misses, so their shares, and those of the lowest frequencies, depend on the mesh.", "Tunnelling between branches is in the conductivity, and is left out of the shares of the heat and of the medians.", "The grains' walls are taken to scatter every phonon. The values by axis within one grain have the bulk crystal's tunnelling.", "The heat capacity and the diffusivity too are the vibrations' alone.", "The supercells' electrons are smeared by 0.2 eV, which weakens any anomaly that comes from the Fermi surface.", "Wavevectors q are in the reciprocal axes of the conventional cell.", "The remaining notes are on the crystal's structure and ground state.", "Without a U, r²SCAN can turn an insulating oxide or halide with moments into a metal.", "r²SCAN can give a metal moments that are too large, or that the real one lacks, and can choose the wrong order."], "caution": "Some of these results are doubtful; see the notes after them.", "values": {"conductivity_W_per_m_K": 4.6, "conductivity_by_axis_W_per_m_K": {"a": 5.5, "b": 5.5, "c": 2.9}, "isotopically_pure_conductivity_W_per_m_K": 4.6, "conductivity_in_100_nm_grains_W_per_m_K": 3.7, "conductivity_by_axis_within_one_100_nm_grain_W_per_m_K": {"a": 4.3, "b": 4.3, "c": 2.4}, "frequency_below_which_heat_is_carried_in_100_nm_grains_cm-1": {"50%": 124, "90%": 303}, "percent_of_heat_by_the_lowest_three_branches_in_100_nm_grains": 62, "lattice_thermal_diffusivity_mm2_per_s": 1.5, "isochoric_heat_capacity_MJ_per_m3_K": 3.02, "heat_carriers": {"median_free_path_nm": 5.9, "median_speed_km_per_s": 3.0, "median_lifetime_ps": 2.2, "percent_of_heat_capacity_that_carries_half_the_heat": 3.0}, "frequency_below_which_heat_is_carried_cm-1": {"50%": 104, "90%": 274}, "percent_of_heat_by_frequency_cm-1": {"0 to 50": 24, "50 to 100": 25, "100 to 150": 19, "150 to 200": 10, "200 to 250": 10, "250 to 300": 4, "300 to 350": 2, "350 to 400": 1, "over 400": 5}, "percent_of_heat_by_branch": {"1": 18, "2": 28, "3": 24, "4": 3, "5": 8, "6": 6, "7 to 12": 14}, "modes_that_carry_the_most_heat": [{"branch": 2, "at": "q = (1/15, 0, 0)", "equivalent_wavevectors": 4, "frequency_cm-1": 25, "speed_km_per_s": 4.4, "lifetime_ps": 140, "percent_of_heat": 9.7}, {"branch": 3, "at": "q = (1/15, 1/15, 0)", "equivalent_wavevectors": 4, "frequency_cm-1": 58, "speed_km_per_s": 7.0, "lifetime_ps": 18, "percent_of_heat": 2.6}, {"branch": 3, "at": "q = (1/15, 0, 0)", "equivalent_wavevectors": 4, "frequency_cm-1": 38, "speed_km_per_s": 6.6, "lifetime_ps": 13, "percent_of_heat": 1.9}, {"branch": 3, "at": "q = (0, 0, 1/17)", "equivalent_wavevectors": 2, "frequency_cm-1": 31, "speed_km_per_s": 5.3, "lifetime_ps": 34, "percent_of_heat": 1.7}, {"branch": 3, "at": "q = (1/15, 1/15, 1/17)", "equivalent_wavevectors": 8, "frequency_cm-1": 62, "speed_km_per_s": 6.5, "lifetime_ps": 7.5, "percent_of_heat": 1.7}, {"branch": 1, "at": "q = (1/15, 0, 1/17)", "equivalent_wavevectors": 8, "frequency_cm-1": 29, "speed_km_per_s": 3.6, "lifetime_ps": 21, "percent_of_heat": 1.6}, {"branch": 2, "at": "q = (1/15, 0, 1/17)", "equivalent_wavevectors": 8, "frequency_cm-1": 30, "speed_km_per_s": 4.0, "lifetime_ps": 16, "percent_of_heat": 1.5}, {"branch": 3, "at": "q = (1/15, 0, 1/17)", "equivalent_wavevectors": 8, "frequency_cm-1": 46, "speed_km_per_s": 5.8, "lifetime_ps": 6.4, "percent_of_heat": 1.3}], "heat_capacity_weighted_anharmonic_linewidth_percent_of_frequency": 5.6, "cubic_forces_at_classical_thermal_displacements_percent_of_harmonic": 29, "four_phonon_percent_of_heat_carrying_phonons_scattering": 13, "tunnelling_percent_of_conductivity": 6}, "structure": {"cell": {"a": 3.909, "c": 3.445}, "sites": [["Sr", "1a", 0, 0, 0], ["Cu", "1d", 0.5, 0.5, 0.5], ["O", "2e", 0, 0.5, 0.5]], "relaxed_in": "r²SCAN", "starting_structure": "a calculated one from the Open Quantum Materials Database"}, "ground_state": {"method": "r²SCAN", "program": "dft", "energy_above_hull_meV_per_atom": 9, "magnetic_order": "antiferromagnetic"}, "notes_on_the_results": {"notes": ["The forces are those of the antiferromagnetic state that was calculated, at 0 K. Its spins then have less symmetry than the crystal, so the fit averages the force constants over their domains, and misses the harmonic forces by 1.4%. Heat that the spins carry is left out, and so is their scattering of phonons. That scattering would lower the lattice's part, above all where the spins are disordered.", "The conductivity would be 16% higher without four-phonon scattering, and 1% lower in the relaxation-time approximation.", "Our own correction for the longest sound waves, which phono3py's mesh samples poorly, gives 9% of the conductivity.", "Tunnelling isn't calculated again for the mean values without four-phonon scattering, with one isotope of each element and in grains, but is held at 0.27 W/(m K).", "By the fitted force constants, the lowest optical mode at Γ is 157 cm⁻¹, moving the atoms mostly along c, with 51% of its kinetic energy on Cu and 47% on Sr; and the lowest mode of the waves that double the cell, at X, is 97 cm⁻¹, moving the atoms mostly along c, with 83% of its kinetic energy on Sr and 17% on O.", "At 600 K its phonons are strongly damped. Heat then also shifts their frequencies, which is left out, and can change the value by a third or more.", "A separate calculation of its harmonic spectrum, by frozen waves, found no imaginary mode at its own wavevectors.", "The remaining notes are on the crystal's structure and ground state.", "The crystal lies 9 meV per atom above another structure of this formula, one from the Materials Project in space group Cmcm."]}, "run_times": {"this_property": ["Drawing of randomly displaced supercells: 1 s on 4 vCPUs (AMD EPYC).", "r²SCAN single point, 40 runs (spin-polarised): from 37 s (48 atoms, 24 k-points) to 3.6 min (80 atoms, 45 k-points) on 16 vCPUs (AMD EPYC), summing to 69 min.", "phono3py and FourPhonon, phonon Boltzmann transport with three-phonon scattering and randomly sampled four-phonon processes, after a fit of force constants to given forces (4 atoms, 3,825 three-phonon q-points): 2.4 min on 16 vCPUs (AMD EPYC).", "Together these used 19 vCPU-hours."]}}